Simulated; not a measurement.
{"formula": "Sr3AuZn", "space_group": "Pmmn", "property": "Mössbauer parameters", "of": {"nucleus": "197Au"}, "method": {"name": "r²SCAN", "program": "dft", "known_error": "Those of linear gold(I) were 11 to 38% too small, and those of square-planar gold(III) up to 1.9 mm/s off, most of all where the measured one is near zero."}, "notes": ["Spin–orbit coupling is left out, which can move the gradients at and beside Au. In our tests it moved some heavy elements' by next to nothing, and Bi's in Bi₂Se₃ by over half.", "The line was fitted to shifts from −1.47 to +2.45 mm/s, so one outside that range may be further off."], "values": {"sites": {"Au": {"isomer_shift_mm_per_s": null, "quadrupole_splitting_mm_per_s": 1.6, "Vzz_1e21_V_per_m2": 14.3, "asymmetry": 0.57, "Vzz_axis": "along a"}}}, "structure": {"origin_choice": 2, "cell": {"a": 4.385, "b": 11.245, "c": 7.35}, "sites": [["Sr", "2a", 0.25, 0.25, 0.2168], ["Sr", "4e", 0.25, 0.0628, 0.7413], ["Au", "2b", 0.25, 0.75, 0.1019], ["Zn", "2b", 0.25, 0.75, 0.4567]], "relaxed_in": "r²SCAN", "starting_structure": "a calculated one from the Alexandria database"}, "ground_state": {"method": "r²SCAN", "program": "dft", "energy_above_hull_meV_per_atom": 57, "magnetic_order": "none"}, "notes_on_the_results": {"notes": ["The parameters are for atoms at rest. Velocities are for the γ ray of 77.3 keV. The splitting has the sign of eQVzz, for the ground level's tabulated quadrupole moment Q of +547 mb (Stone, IAEA, INDC(NDS)-0833, 2021).", "At Au the isomer shift comes out as +6.98 mm/s.", "By Löwdin's projections in the DFT code, Au's d orbitals hold 9.71 electrons, and dxy + dx²−y² − (dxz + dyz)/2 − dz² is +0.01, with z along the axis of Vzz. These counts move charge from anions to cations, so they compare only between sites with like neighbours, and to about 0.03 electron. A positive imbalance makes Vzz more positive, but uneven p orbitals, which aren't counted, often outweigh it.", "The isomer shift is against a source in Pt, from the density at the nucleus by a straight line that is fitted to the measured shifts of 12 sites. It misses those by nearly a fifth of their range, so the shift isn't given as a value."]}, "run_times": {"this_property": ["r²SCAN single point with electric field gradients (10 atoms, 1,040 k-points): 93 s on 4 vCPUs (Intel Xeon).", "r²SCAN single point with electric field gradients on a coarser k-mesh as a check (10 atoms, 480 k-points): 94 s on 4 vCPUs (Intel Xeon).", "r²SCAN single point (10 atoms, 240 k-points): 32 s on 4 vCPUs (AMD EPYC).", "Together these used 15 vCPU-minutes."]}}